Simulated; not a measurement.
{"formula": "La2Ni3P", "space_group": "Fmmm", "property": "electric field gradients and quadrupole couplings", "method": {"name": "r²SCAN", "program": "our DFT code", "known_error": "In our tests on 74 crystals, 83 quadrupole couplings of various elements lay typically 10% from the measured ones, and within 25% four times in five, though small ones can be far off."}, "notes": ["The gradients are for atoms at rest. Vzz is the tensor's principal value of largest size. A coupling is the size of eQVzz/h, for the isotope's tabulated quadrupole moment Q (Stone, IAEA, INDC(NDS)-0833, 2021). A site's number counts its element's sites in the structure's order."], "caution": "Some of these results are doubtful; see the notes after them.", "values": {"sites": {"La1": {"Vzz_1e21_V_per_m2": -8.95, "asymmetry": 0.79, "Vzz_axis": "along a", "isotope": "139La", "quadrupole_coupling_size_MHz": 44.6, "highest_NQR_line_MHz": 8.92}, "La2": {"Vzz_1e21_V_per_m2": -11.6, "asymmetry": 0.62, "Vzz_axis": "along a", "isotope": "139La", "quadrupole_coupling_size_MHz": 57.6, "highest_NQR_line_MHz": 11.8}, "Ni1": {"Vzz_1e21_V_per_m2": -4.55, "asymmetry": 0.83, "isotope": "61Ni", "quadrupole_coupling_size_MHz": 17.8, "highest_NQR_line_MHz": 9.89}, "Ni2": {"Vzz_1e21_V_per_m2": -4.04, "asymmetry": 0.82, "isotope": "61Ni", "quadrupole_coupling_size_MHz": 15.8, "highest_NQR_line_MHz": 8.76}, "P": {"Vzz_1e21_V_per_m2": -1.63, "asymmetry": 0.07}}}, "structure": {"cell": {"a": 8.164, "b": 8.067, "c": 13.979}, "sites": [["La", "8f", 0.25, 0.25, 0.25], ["La", "8g", 0.2421, 0, 0], ["Ni", "8i", 0, 0, 0.1719], ["Ni", "16m", 0, 0.2425, 0.4145], ["P", "8i", 0, 0, 0.3335]], "relaxed_in": "r²SCAN", "starting_structure": "a calculated one from the Alexandria database"}, "ground_state": {"method": "r²SCAN", "program": "our DFT code", "energy_above_hull_meV_per_atom": 76, "magnetic_order": "none"}, "notes_on_the_results": {"notes": ["The gradient at Ni1 and Ni2 is less sure than the known error says. In our repeats of gradients over 0.3 × 10²¹ V/m² that passed our other checks, our DFT code's and VASP's sizes differed by over a quarter at 17 of 48 sites of Ni and 12 of 44 of Ir, against 4% of all others.", "At Ni1, Ni2 and P, a coarser mesh of k-points may change the gradient by up to a quarter, or by 0.04 × 10²¹ V/m² where it is small.", "Where the asymmetry is near 1, Vzz's sign and axis say little."]}, "run_times": {"this_property": ["Our DFT code, r²SCAN single point with electric field gradients, 2 runs (12 atoms): 17 s (400 k-points) and 21 s (864 k-points) on 16 vCPUs."]}}